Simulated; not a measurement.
{"series": "Loss of I from MI4 as a radical, in the gas", "what_changes": "the central atom, M", "about": "These values are gathered from the members' own records, and the series may have further members that aren't given here. A pair of members is compared in the methods that have both. The methods disagree on it if two put it in opposite orders, each by more than any stated margin, and it's otherwise too close to tell if one is within that margin. Signs are counted likewise. A percentage is null where the mean size is within the margin. Agreement between methods doesn't show that they're right.", "quantities": [{"quantity": "the reaction's enthalpy at 298 K, in kJ/mol", "methods_and_checks": [{"for": ["TiI4", "ZrI4", "HfI4", "VI4", "NbI4", "TaI4", "MoI4", "ReI4", "RuI4", "IrI4", "PtI4"], "about": "Single points, in Gaussian bases, on PBE0-D3(BJ) structures, with shared vibrational and spin–orbit terms. CCSD(T) is in a triple-zeta basis, with MP2's correction to quadruple zeta. A member may never have been made. The check that follows covers only the members that are marked as within it. On 30 measured transition metals' bond enthalpies (nearly all to F, Cl or methyl, and none of them to Zr or Hf), ωB97M-V is off by a mean of 18 kJ/mol (4.8%), and passes the marks that were set beforehand."}, {"for": ["CI4", "SiI4", "GeI4", "SnI4", "PbI4"], "about": "Single points, in Gaussian bases, on PBE0-D3(BJ) structures, with shared vibrational and spin–orbit terms. CCSD(T) is in a triple-zeta basis, with MP2's correction to quadruple zeta. A member may never have been made. The check that follows covers only the members that are marked as within it. On 36 measured main-group bond enthalpies (nearly all to H, halogens or alkyls, and none of them to Ga or In), ωB97M-V is off by a mean of 10 kJ/mol (3.1%), and passes the marks that were set beforehand."}], "members": [{"member": "TiI4", "note": "It's within the check. ωB97M-V's reaction energy is 59 kJ/mol below CCSD(T)'s 280 (both electronic), so the main value is unsure.", "ωB97M-V": 189.7, "PBE0-D3(BJ)": 229.2, "r²SCAN-D4": 257.4, "ωB97M(2)": 263.1, "CCSD(T)": 249.1}, {"member": "ZrI4", "ωB97M-V": 305.9, "PBE0-D3(BJ)": 327.2, "r²SCAN-D4": 328.3, "ωB97M(2)": 331.2, "CCSD(T)": 330.3}, {"member": "HfI4", "ωB97M-V": 336.5, "PBE0-D3(BJ)": 352.7, "r²SCAN-D4": 349.9, "ωB97M(2)": 360.2, "CCSD(T)": 358.5}, {"member": "VI4", "note": "It's within the check. ωB97M-V's reaction energy is 56 kJ/mol below CCSD(T)'s 216 (both electronic), so the main value is unsure. The DFT code warned of VI4 in CCSD(T) (reference not lowest), so that method's value is less sure. The DFT code warned of VI3 in CCSD(T) (large singles, reference not lowest), so that method's value is less sure.", "ωB97M-V": 129.0, "PBE0-D3(BJ)": 168.6, "r²SCAN-D4": 203.2, "ωB97M(2)": 228.6, "CCSD(T)": 185.4}, {"member": "NbI4", "note": "ωB97M-V's reaction energy is 27 kJ/mol below CCSD(T)'s 306 (both electronic), so the main value is unsure.", "ωB97M-V": 246.5, "PBE0-D3(BJ)": 273.1, "r²SCAN-D4": 278.4, "ωB97M(2)": 279.0, "CCSD(T)": 273.2}, {"member": "TaI4", "note": "It's within the check.", "ωB97M-V": 279.9, "PBE0-D3(BJ)": 301.3, "r²SCAN-D4": 300.9, "ωB97M(2)": 308.3, "CCSD(T)": 302.4}, {"member": "MoI4", "note": "It's within the check. ωB97M-V's reaction energy is 27 kJ/mol below CCSD(T)'s 251 (both electronic), so the main value is unsure.", "ωB97M-V": 190.9, "PBE0-D3(BJ)": 221.4, "r²SCAN-D4": 237.3, "ωB97M(2)": 232.5, "CCSD(T)": 218.2}, {"member": "ReI4", "note": "It's within the check. In ωB97M-V the doublet of ReI4 is only 18 kJ/mol higher, which is too little to be sure of its spin.", "ωB97M-V": 177.4, "PBE0-D3(BJ)": 206.7, "r²SCAN-D4": 217.1, "ωB97M(2)": 218.8, "CCSD(T)": 200.8}, {"member": "RuI4", "note": "ωB97M-V's reaction energy is 31 kJ/mol below CCSD(T)'s 206 (both electronic), so the main value is unsure. The DFT code warned of RuI3 in CCSD(T) (reference not lowest), so that method's value is less sure.", "ωB97M-V": 138.9, "PBE0-D3(BJ)": 163.9, "r²SCAN-D4": 175.5, "ωB97M(2)": 200.1, "CCSD(T)": 169.7}, {"member": "IrI4", "note": "The methods disagree on the spin of IrI3: the singlet is lower in ωB97M(2). Every value is for the triplet. The DFT code warned of IrI3 in CCSD(T) (reference not lowest), so that method's value is less sure.", "ωB97M-V": 136.0, "PBE0-D3(BJ)": 162.8, "r²SCAN-D4": 169.6, "ωB97M(2)": 171.3, "CCSD(T)": 158.4}, {"member": "PtI4", "note": "In ωB97M-V, PtI4 is a mixture of spins (⟨S²⟩ is 1.02, against 0.00 for a pure singlet), and its energy isn't corrected for that. The DFT code warned of PtI4 in ωB97M-V (changed spin), so that method's value is less sure. The DFT code warned of PtI4 in ωB97M(2) (changed spin), so that method's value is less sure. The DFT code warned of PtI4 in r²SCAN-D4 (changed spin), so that method's value is less sure. Its own record has more doubts.", "ωB97M-V": 123.8, "PBE0-D3(BJ)": 144.3, "r²SCAN-D4": 145.3, "ωB97M(2)": 124.8}, {"member": "CI4", "note": "It's within the check.", "ωB97M-V": 146.5, "PBE0-D3(BJ)": 142.8, "r²SCAN-D4": 128.2, "ωB97M(2)": 162.1, "CCSD(T)": 158.9}, {"member": "SiI4", "note": "It's within the check.", "ωB97M-V": 262.9, "PBE0-D3(BJ)": 262.6, "r²SCAN-D4": 251.2, "ωB97M(2)": 275.0, "CCSD(T)": 269.9}, {"member": "GeI4", "note": "It's within the check.", "ωB97M-V": 206.1, "PBE0-D3(BJ)": 214.4, "r²SCAN-D4": 202.6, "ωB97M(2)": 226.5, "CCSD(T)": 223.7}, {"member": "SnI4", "note": "It's within the check.", "ωB97M-V": 210.1, "PBE0-D3(BJ)": 215.6, "r²SCAN-D4": 205.4, "ωB97M(2)": 227.6, "CCSD(T)": 221.4}, {"member": "PbI4", "note": "It's within the check.", "ωB97M-V": 140.7, "PBE0-D3(BJ)": 145.8, "r²SCAN-D4": 135.5, "ωB97M(2)": 157.6, "CCSD(T)": 149.8}], "agreement": {"margin": 4.0, "all methods": {"on_each_member's_sign": {"agree": 16, "disagree": 0}, "on_each_pair's_order": {"agree": 94, "disagree": 19, "too_close_to_tell": 7}}, "PBE0-D3(BJ) against ωB97M-V": {"on_each_member's_sign": {"agree": 16, "disagree": 0}, "on_each_pair's_order": {"agree": 101, "disagree": 12, "too_close_to_tell": 7}, "mean_difference": 19.5, "mean_absolute_difference_as_percent_of_the_mean_size": 9.9, "mean_absolute_difference_in_changes_between_members_as_percent_of_their_mean_size": 19.9}, "r²SCAN-D4 against ωB97M-V": {"on_each_member's_sign": {"agree": 16, "disagree": 0}, "on_each_pair's_order": {"agree": 96, "disagree": 18, "too_close_to_tell": 6}, "mean_difference": 22.8, "mean_absolute_difference_as_percent_of_the_mean_size": 14.0, "mean_absolute_difference_in_changes_between_members_as_percent_of_their_mean_size": 40.7}, "ωB97M(2) against ωB97M-V": {"on_each_member's_sign": {"agree": 16, "disagree": 0}, "on_each_pair's_order": {"agree": 100, "disagree": 12, "too_close_to_tell": 8}, "mean_difference": 34.1, "mean_absolute_difference_as_percent_of_the_mean_size": 16.9, "mean_absolute_difference_in_changes_between_members_as_percent_of_their_mean_size": 35.0}, "CCSD(T) against ωB97M-V": {"on_each_member's_sign": {"agree": 15, "disagree": 0}, "on_each_pair's_order": {"agree": 90, "disagree": 8, "too_close_to_tell": 7}, "mean_difference": 24.8, "mean_absolute_difference_as_percent_of_the_mean_size": 12.0, "mean_absolute_difference_in_changes_between_members_as_percent_of_their_mean_size": 20.8}}}, {"quantity": "the length of the bond that breaks, in Å", "methods_and_checks": ["Relaxed in PBE0-D3(BJ), in the DFT code. On 33 measured gas-phase bond lengths, PBE0-D3(BJ) is off by a mean of 0.009 Å (0.5%), and passes the marks that were set beforehand."], "members": [{"member": "TiI4", "PBE0-D3(BJ)": 2.528}, {"member": "ZrI4", "PBE0-D3(BJ)": 2.676}, {"member": "HfI4", "PBE0-D3(BJ)": 2.662}, {"member": "VI4", "PBE0-D3(BJ)": 2.486}, {"member": "NbI4", "PBE0-D3(BJ)": 2.613}, {"member": "TaI4", "PBE0-D3(BJ)": 2.613}, {"member": "MoI4", "PBE0-D3(BJ)": 2.567}, {"member": "ReI4", "PBE0-D3(BJ)": 2.559}, {"member": "RuI4", "PBE0-D3(BJ)": 2.485}, {"member": "IrI4", "PBE0-D3(BJ)": 2.526}, {"member": "PtI4", "PBE0-D3(BJ)": 2.591}, {"member": "CI4", "PBE0-D3(BJ)": 2.149}, {"member": "SiI4", "PBE0-D3(BJ)": 2.431}, {"member": "GeI4", "PBE0-D3(BJ)": 2.504}, {"member": "SnI4", "PBE0-D3(BJ)": 2.667}, {"member": "PbI4", "PBE0-D3(BJ)": 2.745}]}]}